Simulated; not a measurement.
{"title": "The residual resistivity of NiSi (MnP type) with Cl on sites of Si, 6.2 for each 100 of all its sites, which is 12% of its Si sites", "composition, at.%": {"Ni": 50.0, "Si": 43.8, "Cl": 6.2}, "the perfect crystal": "NiSi (MnP type), Pnma (62)", "series": ["The residual resistivity of NiSi (MnP type) with Cl on sites of Si", "The residual resistivity of NiSi (MnP type) with defects, about 6 for each 100 of all the crystal's sites", "The residual resistivity of silicides with Cl on sites of Si, about 6 for each 100 of all the crystal's sites"], "method": "The Kubo–Greenwood formula, summed by our own script on the levels and velocities of plane-wave PAW DFT in VASP 6.6.1, in r²SCAN, PBEsol and LDA, all on structures that PBEsol relaxed at 400 eV on 2×2×2 k-points. Each method has one self-consistent run on each cell, on 8 other inequivalent k-points, at 400 eV, with a Gaussian smearing of 0.1 eV and the PBE PAW datasets Si, Cl and Ni. These cells have no spin, since PBEsol, begun with parallel moments, had kept none over 0.15 μB by the end of its relaxation, though its iterations can lose weak ones. A periodic cell conducts perfectly by itself, so each one's conductivity, as a mean over directions, was summed with an added scattering rate η of 0.1 to 0.5 eV (a Lorentzian's half width), and fitted to 1/(ρ + aη) + cη. The result is the cells' mean ρ, and the extrapolation is our own. The atoms are at rest, so it leaves out phonons, as well as grain boundaries, surfaces, spin–orbit coupling and localisation beyond the cell.", "structures found by": "Three supercells of different shapes each had 96 Ni and 96 Si sites. In each, 12 random Si atoms were replaced by Cl. Each cell was shaken and relaxed on the learned potential PET-MAD, and PBEsol then relaxed its atoms and its cell. The disorder is frozen in, and wasn't annealed. We didn't calculate whether the crystal would hold so much, or would hold it in this form, so a real film may instead have other defects, clusters or a second phase.", "our tests": "We compared about 680 of our results with about 3 defects for each 100 sites, in PBEsol, with the dilute limit by another method and program, which they needn't match exactly. In hosts with ample carriers, about 530 defects with no spin gave a median of 0.99 times that limit, with four fifths between 0.78 and 1.22 times, and all between 0.3 and 2.5. Another 70 weak scatterers, whose limit is under 5 µΩ·cm, gave 0.8 to 2.3 times, and 34 that were run with spin 0.2 to 1.9. In semimetals and other hosts with few carriers, 46 gave 0.1 to 3.3 times. That leaves out the cases that we call unresolved and ten whose guests lay in another place, and no larger amount was compared. The functionals share these errors, so their spread is no bound on them.", "lab check": "This method narrowly passed its lab check on crystals. r²SCAN (or PBEsol, for three with moments) was off by a factor of 1.32 on average, where our limit for passing is 1.35, against the measured residual resistivities of 21 crystals with 2 to 26% of vacancies or solutes. It gave 0.6 to 1.3 times the measured value, but 3.5 times for one nitride whose perfect crystal is unstable. It put in the right order all ten pairs that differ only in amount, and whose measured values differ by over 20%. None had interstitials or exchanged atoms, and none was of NiAl, TiN, Ru, Mo, Rh or Ir.", "results": {"r²SCAN": {"the residual resistivity, in µΩ·cm": 146, "the same from each cell alone, µΩ·cm": [154, 151, 133], "the same from η of 0.2 to 0.6 eV, µΩ·cm": 147, "the same for the perfect crystal, which should give zero, µΩ·cm": 0.9, "states at the Fermi level, per eV and atom": 0.33, "the perfect crystal's states there": 0.26}, "PBEsol": {"the residual resistivity, in µΩ·cm": 136, "the same from each cell alone, µΩ·cm": [143, 139, 125], "the same from η of 0.2 to 0.6 eV, µΩ·cm": 137, "the same for the perfect crystal, which should give zero, µΩ·cm": 1.0, "states at the Fermi level, per eV and atom": 0.35, "the perfect crystal's states there": 0.27}, "LDA": {"the residual resistivity, in µΩ·cm": 134, "the same from each cell alone, µΩ·cm": [141, 137, 124], "the same from η of 0.2 to 0.6 eV, µΩ·cm": 135, "the same for the perfect crystal, which should give zero, µΩ·cm": 0.9, "states at the Fermi level, per eV and atom": 0.35, "the perfect crystal's states there": 0.27}}, "the methods' range, as % of their mean": 9, "the resistivity over the number of defects for each 100 of all the sites, µΩ·cm": {"r²SCAN": 23, "PBEsol": 22, "LDA": 21}, "each element's rough share of the states at the Fermi level within the atoms' spheres, in r²SCAN, %": {"Ni": 80, "Si": 15, "Cl": 4}, "the relaxed cells, in PBEsol": {"density, g/cm³": 5.95, "the perfect crystal's density, g/cm³": 6.09, "swelling over the perfect crystal with as many sites, % by volume (unsure by 0.5 points or more)": 3.4, "the largest principal strain of any cell against the perfect crystal, at equal volumes, % (unsure by up to 2 points)": 1.5, "rms move of the atoms from their sites, Å": 0.15, "shortest and typical distance from an atom of the first element to the nearest of the second, Å": {"Cl–Cl": [2.95, 3.13], "Cl–Si": [2.79, 2.91], "Cl–Ni": [2.15, 2.24], "Si–Si": [2.53, 2.64], "Si–Ni": [2.2, 2.27], "Ni–Ni": [2.35, 2.6]}}, "the first cell": {"vectors, Å": [[0.022, 6.633, -11.423], [-10.319, -6.68, -5.718], [-10.303, 6.64, 5.735]], "atoms, Å": [["Si", -14.51, 0.81, -5.27], ["Si", -13.81, 2.47, -2.43], ["Si", -11.24, 2.47, -0.5], ["Si", -11.94, 0.82, -3.34], ["Si", -14.5, 0.86, 0.42], ["Si", -11.27, 9.16, -6.12], ["Si", -11.93, 7.52, -8.94], ["Si", -13.8, 5.86, -8.01], ["Si", -11.28, 5.74, -6.18], ["Si", -11.97, 4.14, -9.01], ["Si", -14.52, 4.14, -5.24], ["Si", -13.83, 5.76, -2.39], ["Si", -11.95, 4.08, -3.32], ["Si", -14.63, 4.02, 0.37], ["Si", -3.63, -0.89, -2.39], ["Si", -11.97, 4.06, 2.54], ["Si", -14.49, 7.46, -5.16], ["Si", -3.54, 2.58, -8.15], ["Si", -11.2, 9.21, -0.3], ["Si", -9.42, -2.47, -5.32], ["Si", -8.63, -0.82, -2.38], ["Si", -6.1, 5.87, -11.85], ["Si", -6.78, -2.44, -3.24], ["Si", -9.37, 0.84, -10.95], ["Si", -8.68, 2.47, -8.11], ["Si", -6.08, 2.46, -6.23], ["Si", -6.78, 0.85, -9.04], ["Si", -9.35, 0.76, -5.31], ["Si", -8.69, 2.36, -2.48], ["Si", -6.06, 2.47, -0.38], ["Si", -6.82, 0.79, -3.35], ["Si", -9.4, 0.82, 0.46], ["Si", -8.61, 9.1, -8.13], ["Si", -6.76, 7.43, -8.98], ["Si", -9.36, 4.18, -10.89], ["Si", -8.69, 5.79, -8.08], ["Si", -6.11, 5.81, -6.2], ["Si", -6.83, 4.16, -9.01], ["Si", -9.37, 4.09, -5.29], ["Si", -8.76, 5.8, -2.32], ["Si", -6.12, 5.73, -0.38], ["Si", -9.34, 4.0, 0.37], ["Si", -8.67, 5.7, 3.25], ["Si", -16.37, 5.85, -11.84], ["Si", -6.74, 4.13, 2.35], ["Si", -9.44, 7.43, -5.26], ["Si", -8.56, 9.18, -2.29], ["Si", -16.43, 2.45, -6.19], ["Si", -6.91, 7.32, -3.13], ["Si", -9.31, 7.5, 0.57], ["Si", -18.97, 2.57, -2.34], ["Si", -16.46, 2.46, -0.49], ["Si", -9.26, 10.73, -5.23], ["Si", -18.93, 5.77, -7.99], ["Si", -16.44, 5.78, -6.09], ["Si", -4.14, 0.79, -5.26], ["Si", -3.55, 2.55, -2.46], ["Si", -4.25, 0.8, 0.48], ["Si", -13.81, 2.44, -13.86], ["Si", -11.24, 2.48, -11.83], ["Si", -11.94, 0.71, -14.69], ["Si", -4.23, 4.16, -10.94], ["Si", -3.47, 5.78, -8.09], ["Si", -11.23, -0.91, -11.88], ["Si", -1.6, 4.16, -8.98], ["Si", -4.28, 4.19, -5.31], ["Si", -13.83, -0.86, -8.13], ["Si", -11.22, -0.84, -6.19], ["Si", -11.92, -2.53, -9.0], ["Si", -14.5, -2.55, -5.2], ["Si", -13.72, -0.83, -2.49], ["Si", -11.28, 5.87, -11.79], ["Si", -11.84, -2.53, -3.4], ["Si", -14.39, 0.67, -11.02], ["Si", -13.91, 2.38, -8.07], ["Si", -11.24, 2.44, -6.21], ["Si", -11.99, 0.76, -9.02], ["Si", -19.22, 0.74, 0.54], ["Si", -6.14, 2.47, -11.83], ["Si", -17.2, 7.46, -9.0], ["Si", -9.36, -2.47, -10.9], ["Si", -8.64, -0.79, -8.14], ["Si", -6.07, -0.82, -6.22], ["Si", -17.12, 4.15, -3.32], ["Cl", -14.23, 9.09, -8.06], ["Cl", -14.15, 4.14, -11.07], ["Cl", -11.59, 5.84, -0.32], ["Cl", -0.98, 5.91, -11.82], ["Cl", -11.58, 7.47, -3.16], ["Cl", -6.28, 9.08, -6.05], ["Cl", -6.58, 4.12, -3.31], ["Cl", -16.87, 0.81, -3.35], ["Cl", -16.52, 4.04, -9.26], ["Cl", -11.5, -4.34, -6.27], ["Cl", -11.5, 7.35, 2.51], ["Cl", -9.16, 2.6, -13.87], ["Ni", -15.34, 0.78, -1.71], ["Ni", -12.92, 2.45, -4.66], ["Ni", -10.35, 2.41, -4.02], ["Ni", -12.83, 0.82, -1.13], ["Ni", -15.47, 7.36, -7.33], ["Ni", -12.88, 2.52, 1.04], ["Ni", -10.36, 2.48, 1.77], ["Ni", -12.75, 7.41, -6.65], ["Ni", -15.41, 4.18, -7.34], ["Ni", -12.91, 5.95, -10.2], ["Ni", -10.37, 5.83, -9.6], ["Ni", -12.87, 4.06, -6.84], ["Ni", -15.43, 4.13, -1.8], ["Ni", -12.99, 5.68, -4.64], ["Ni", -10.35, 5.64, -4.0], ["Ni", -12.87, 4.04, -1.15], ["Ni", -5.15, 4.22, -13.07], ["Ni", -13.17, 5.46, 1.19], ["Ni", -10.31, 5.55, 1.72], ["Ni", -12.79, 10.9, -6.69], ["Ni", -5.07, 0.82, -7.52], ["Ni", -12.99, 9.24, -4.64], ["Ni", -10.29, 9.24, -3.94], ["Ni", -12.89, 7.64, -1.11], ["Ni", -10.28, 4.34, -13.03], ["Ni", -7.77, -0.92, -4.65], ["Ni", -5.24, -0.85, -4.0], ["Ni", -7.63, 4.22, -12.41], ["Ni", -10.27, 0.8, -7.52], ["Ni", -7.8, 2.51, -10.32], ["Ni", -5.22, 2.52, -9.64], ["Ni", -7.67, 0.82, -6.83], ["Ni", -10.27, 0.78, -1.77], ["Ni", -7.82, 2.38, -4.72], ["Ni", -5.2, 2.37, -4.06], ["Ni", -7.68, 0.87, -1.08], ["Ni", -10.25, 7.5, -7.45], ["Ni", -7.78, 2.42, 1.1], ["Ni", -5.2, 2.44, 1.8], ["Ni", -7.72, 7.39, -6.84], ["Ni", -10.29, 4.12, -7.49], ["Ni", -7.77, 5.85, -10.29], ["Ni", -5.2, 5.78, -9.64], ["Ni", -7.69, 4.12, -6.79], ["Ni", -10.16, 3.98, -1.89], ["Ni", -7.87, 5.88, -4.65], ["Ni", -5.19, 5.93, -4.0], ["Ni", -7.71, 4.01, -1.13], ["Ni", -10.15, 10.64, -7.48], ["Ni", -7.9, 5.65, 1.02], ["Ni", -15.45, -0.9, -3.99], ["Ni", -7.61, 10.87, -6.85], ["Ni", -10.07, 7.68, -1.57], ["Ni", -7.88, 8.88, -4.48], ["Ni", -15.53, 1.96, -9.61], ["Ni", -7.66, 7.4, -0.97], ["Ni", -20.21, 0.76, -1.62], ["Ni", -18.1, 2.5, -4.6], ["Ni", -15.47, 2.55, -3.99], ["Ni", -17.89, 0.79, -1.24], ["Ni", -10.2, 10.76, -1.72], ["Ni", -18.02, 5.61, -10.23], ["Ni", -15.51, 6.08, -9.61], ["Ni", -18.02, 4.14, -6.65], ["Ni", -5.14, 0.88, -1.79], ["Ni", -2.72, 2.68, -4.66], ["Ni", -10.3, -4.06, -9.62], ["Ni", -2.74, 0.8, -1.18], ["Ni", -4.99, 7.38, -7.53], ["Ni", -12.95, -4.23, -4.53], ["Ni", -10.4, -4.42, -4.29], ["Ni", -12.79, 0.83, -12.54], ["Ni", -5.13, 4.17, -7.51], ["Ni", -2.65, 5.78, -10.24], ["Ni", -10.21, -0.8, -15.33], ["Ni", -2.52, 4.13, -6.8], ["Ni", -5.06, 4.14, -1.62], ["Ni", -12.91, -0.98, -10.34], ["Ni", -10.35, -0.78, -9.67], ["Ni", -12.86, -2.42, -6.83], ["Ni", -15.32, 4.29, -13.31], ["Ni", -12.9, -0.84, -4.66], ["Ni", -10.33, -0.82, -3.94], ["Ni", -12.72, 4.08, -12.73], ["Ni", -15.44, 0.68, -7.41], ["Ni", -12.95, 2.39, -10.25], ["Ni", -10.38, 2.48, -9.63], ["Ni", -12.84, 0.78, -6.8], ["Ni", -10.28, 0.71, -13.1], ["Ni", -7.78, -3.97, -4.63], ["Ni", -15.64, 2.42, 1.65], ["Ni", -7.66, 0.81, -12.47], ["Ni", -10.18, -2.35, -7.55], ["Ni", -7.79, -0.8, -10.3], ["Ni", -15.51, 5.79, -3.91], ["Ni", -7.67, -2.45, -6.82]]}, "run_times": ["relaxations with the learned potential PET-MAD, and not DFT, 4 runs (192 atoms): 35 to 1,390 s each on 4 vCPUs (AMD EPYC).", "PBEsol test for moments, in VASP, 4 runs (192 atoms): 892 to 2,616 s each on 32 vCPUs (AMD EPYC).", "PBEsol relaxation, in VASP, 6 runs (192 atoms): 1,299 to 5,407 s each on 32 vCPUs (AMD EPYC, Intel Xeon).", "r²SCAN single point with optical matrix elements, in VASP, 6 runs (192 atoms): 1,381 to 3,403 s each on 32 vCPUs (AMD EPYC, Intel Xeon).", "PBEsol single point with optical matrix elements, in VASP, 6 runs (192 atoms): 1,241 to 2,569 s each on 32 vCPUs (AMD EPYC).", "LDA single point with optical matrix elements, in VASP, 6 runs (192 atoms): 884 to 2,711 s each on 32 vCPUs (AMD EPYC, Intel Xeon)."]}